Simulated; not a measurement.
{"formula": "CeTiGe", "space_group": "P4/nmm", "property": "orbital make-up of the electronic states", "method": {"name": "r²SCAN, with Löwdin's projections of the states", "program": "our DFT code", "known_error": "In our tests on 61 crystals, our DFT code and VASP agreed within 0.05 eV on a centre and 1 point on a share nine times in ten, but another choice of orbitals often changes a share by 10 to 60% of itself, and typically moves a centre by 0.1 eV, or by 0.3 for an early metal's d and 0.7 for a metal's p."}, "notes": ["Our DFT code projects the states on free atoms' orbitals, made orthogonal by Löwdin's method, and our own script averages over energy, so counts and shares are approximate.", "The remaining notes are on the crystal's structure and ground state.", "A real form can lie above another if it is made at high pressure or temperature. DFT can also misrank two forms, as r²SCAN puts rutile above anatase, and hcp Co above bcc.", "r²SCAN leaves the 4f electron of trivalent Ce at the Fermi level, which can make an insulator a metal. A partly filled 4f shell has several states in r²SCAN, and a calculation can end in one that is up to 0.1 eV per atom above the lowest.", "r²SCAN can give a metal moments that are too large, or that the real one lacks, and can choose the wrong order."], "caution": "The crystal's structure or ground state is in some doubt; see the notes after the results.", "values": {"filled_shells": null, "shares_at_the_fermi_level_percent": null}, "structure": {"origin_choice": 2, "cell": {"a": 4.11, "c": 8.075}, "sites": [["Ce", "2c", 0.25, 0.25, 0.3512], ["Ti", "2a", 0.75, 0.25, 0], ["Ge", "2c", 0.25, 0.25, 0.7788]], "relaxed_in": "r²SCAN", "starting_structure": "a calculated one from the Materials Project"}, "ground_state": {"method": "r²SCAN", "program": "our DFT code", "energy_above_hull_meV_per_atom": 20, "magnetic_order": "ferromagnetic", "kind_of_order_is_decided_in_this_method": false}, "notes_on_the_results": {"notes": ["A run for this analysis departs from the ground state's: a moment differs by 1.48 μB. So one of the two isn't converged, or they are in different states. For that reason its figures, which follow, don't count as the crystal's values. Filled states per atom, of the shells that this analysis covers, with their centre, and in brackets their mean energies around the 10% and the 90% mark: Ce 5d, 2.3 electrons at −1.68 eV (−5.73 to −0.31); Ce 4f, 1.1 electrons at −0.37 eV (−1.38 to −0.06); Ti 3d, 2.8 electrons at −1.24 eV (−3.52 to −0.26); Ge 4s, 1.3 electrons at −8.35 eV (−8.82 to −7.10); Ge 4p, 3.1 electrons at −2.20 eV (−3.49 to −1.02). Energies are from the Fermi level, and states are counted down to −12 eV, or −17 for Ce 5d, Ti 3d, Ge 4s and Ge 4p. A shell may have gaps between its marks, and a little weight in a distant band can pull either one far out. The d shell of Ce is wide enough to take in part of its neighbours' states, so its count can be too high.", "A run for this analysis departs from the ground state's: a moment differs by 1.48 μB. So one of the two isn't converged, or they are in different states. For that reason its figures, which follow, don't count as the crystal's values. States at the Fermi level, per eV and per atom of each element: Ce 5d 0.685, Ce 4f 1.572, Ti 3d 0.755, Ge 4s 0.014 and Ge 4p 0.197. So the states there are 20% Ce 5d, 47% Ce 4f, 22% Ti 3d, 6% Ge 4p and 5% in other orbitals. The d shell of Ce is wide enough to take in part of its neighbours' states, so its share can be too high. All the states, of both spins, per eV and atom: 1.126 at the Fermi level. Below it they average 1.504 over 0.3 eV and 0.980 over 1.5 eV, and above it 0.876 and 2.517. Within 1.5 eV of the Fermi level, and averaged over about 0.1 eV, that density is highest (4.73) at the upper end of that range. It is lowest (0.30) at −1.25 eV.", "The remaining notes are on the crystal's structure and ground state.", "The crystal lies 20 meV per atom above another structure of this formula, one from the Materials Project in space group I4/mmm.", "The magnetic order is undecided, since the states that were compared may fill their orbitals differently."]}, "run_times": {"this_property": ["Our DFT code, r²SCAN single point with density of states, 2 runs (6 atoms, 2,048-point k-mesh for the density of states, spin-polarised): 43 s (405 k-points) and 52 s (1,183 k-points) on 16 vCPUs (AMD EPYC)."]}}